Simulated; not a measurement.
{"formula": "C11H13ClN2O2", "space_group": "P2_1", "property": "effective masses", "method": {"name": "r²SCAN+rVV10 without spin–orbit coupling or phonons, as the bare bands' conductivity masses, averaged over each edge's carriers at 300 K", "program": "The DFT code and BoltzTraP2 26.3.1"}, "notes": ["A carrier's mass is the harmonic mean over directions.", "The distance to the next band is the least at one k-point, among the states within 0.1 eV of the edge.", "Values are capped at 50 mₑ. A heavier mass is only rough, and the interpolation's noise can make it far too light.", "Coordinates of k are in the reciprocal axes of the conventional cell.", "The remaining notes are on the crystal's structure and ground state.", "In a crystal of molecules, the gap in r²SCAN+rVV10 was typically 35 to 45% narrower than by G₀W₀ in our tests."], "caution": "Some of these results are doubtful; see the notes after them.", "values": {"electron_mass_mₑ": 1.9, "electron_masses_by_direction_mₑ": {"along a": 1.1, "along b": 1.7, "normal to the ab plane": "over 50"}, "electron_density_of_states_mass_mₑ": 3.9, "effective_density_of_conduction_states_at_300_K_per_cm3": 2e+20, "conduction_bottom_at": "near k = (0.01, 0.46, 0.1)", "distance_to_the_next_conduction_band_eV": 0.0, "hole_mass_mₑ": 6.5, "hole_masses_by_direction_mₑ": {"along b": 2.2, "along a": "over 50", "normal to the ab plane": "over 50"}, "hole_density_of_states_mass_mₑ": 13, "effective_density_of_valence_states_at_300_K_per_cm3": 1.2e+21, "valence_top_at": "zone-boundary point k = (0, 0.5, 0.5)", "distance_to_the_next_valence_band_eV": 0.0}, "structure": {"cell": {"a": 7.394, "b": 5.247, "c": 14.329, "beta": 99.12}, "sites": [["C", "2a", 0.0016, 0, 0.3384], ["C", "2a", 0.0213, 0.7832, 0.3986], ["C", "2a", 0.1562, 0.1463, 0.3293], ["C", "2a", 0.188, 0.5172, 0.7023], ["C", "2a", 0.1899, 0.7095, 0.4492], ["C", "2a", 0.2738, 0.3148, 0.6666], ["C", "2a", 0.2721, 0.7167, 0.7703], ["C", "2a", 0.3089, 0.6305, 0.8737], ["C", "2a", 0.3237, 0.0728, 0.3791], ["C", "2a", 0.3408, 0.8577, 0.4383], ["C", "2a", 0.4406, 0.4081, 0.89], ["H", "2a", 0.0415, 0.7051, 0.8927], ["H", "2a", 0.079, 0.3917, 0.8775], ["H", "2a", 0.1545, 0.532, 0.9799], ["H", "2a", 0.1463, 0.312, 0.2837], ["H", "2a", 0.1787, 0.0233, 0.5677], ["H", "2a", 0.1825, 0.8834, 0.7663], ["H", "2a", 0.2031, 0.5415, 0.4938], ["H", "2a", 0.323, 0.8082, 0.1365], ["H", "2a", 0.3692, 0.7897, 0.917], ["H", "2a", 0.4035, 0.7816, 0.7535], ["H", "2a", 0.4163, 0.2605, 0.6793], ["H", "2a", 0.4451, 0.1823, 0.372], ["H", "2a", 0.4746, 0.8054, 0.4758], ["O", "2a", 0.4092, 0.2148, 0.9313], ["O", "2a", 0.4101, 0.9544, 0.1467], ["N", "2a", 0.1361, 0.5588, 0.9072], ["N", "2a", 0.1487, 0.1752, 0.6062], ["Cl", "2a", 0.111, 0.5607, 0.1247]], "relaxed_in": "r²SCAN+rVV10", "starting_structure": "a measured one from the Crystallography Open Database"}, "ground_state": {"method": "r²SCAN+rVV10", "program": "dft", "energy_above_hull_meV_per_atom": 155, "magnetic_order": "none"}, "notes_on_the_results": {"notes": ["Electrons, whose edge lies at a point near k = (0.01, 0.46, 0.1): 1.06 mₑ along a, 1.67 along b and 2200 normal to the ab plane, with a harmonic mean of 1.95. Their density-of-states mass, with all bands and valleys, is 3.95 mₑ. At the edge's own wavevector, the next band lies 0.04 eV higher. Among the states within 0.1 eV of the edge, that vertical distance falls to zero.", "The valence band comes within 0.02 eV of its top at a point near k = (0.01, 0.46, 0.1) too.", "Holes, whose edge lies at the zone-boundary point k = (0, 0.5, 0.5): 2.20 mₑ along b, 180 along a and 2900 normal to the ab plane, with a harmonic mean of 6.51. Their band comes within 0.02 eV of that edge at a point near k = (0.01, 0.46, 0.1), where the gap counts as direct. Their density-of-states mass, with all bands and valleys, is 13.3 mₑ. Two bands meet at the edge, to within 5 meV."], "on_the_method": {"known_error": "We have no test on crystals of molecules or on bands as narrow as its holes', whose masses depend strongly on the functional, and whose real carriers often hop as small polarons."}}, "run_times": {"this_property": ["r²SCAN+rVV10 single point with band energies, 6 runs (58 atoms, 18 k-points): from 9 s (bands at 2 k-points) to 4.0 min (bands at 320 k-points) on 16 vCPUs, summing to 8.8 min.", "BoltzTraP2, band interpolation and Boltzmann transport (58 atoms, 4 bands, 422 irreducible k-points): 3 s on 4 vCPUs (AMD EPYC).", "Together these used 2.3 vCPU-hours."]}}